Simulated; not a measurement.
{"formula": "NiMn2N2", "space_group": "I4/mmm", "property": "magnetic moments under pressure", "method": {"name": "r²SCAN, from cells of slightly less and more volume with the shape and atoms relaxed, at 0 K", "program": "dft", "known_error": "In our tests of r²SCAN on three strongly magnetic metals, the net moment's fall with pressure was within 12% of the measured one in two of them, but three times too small in YFe₂, and in 29 crystals whose d ln m/d ln V was 1 or more, another meta-GGA found no magnetic order in half, and typically differed by a factor of two in the rest."}, "notes": ["r²SCAN can give V, Cr or Mn moments that are too large, or that the real metal lacks, and may then make it far too soft. In one test, on ten metals in which a third or more of the atoms were of those elements and had at least 1 μB, three bulk moduli were 24 to 43% below the measured ones, and the rest within 18%.", "The remaining notes are on the crystal's structure and ground state.", "r²SCAN can give a metal moments that are too large, or that the real one lacks, and can choose the wrong order.", "r²SCAN's large moments on Mn made several metals' volumes over 5% too large in our tests."], "caution": "The crystal's structure or ground state is in some doubt; see the notes after the results.", "structure": {"cell": {"a": 2.874, "c": 11.785}, "sites": [["Ni", "2a", 0, 0, 0], ["Mn", "4e", 0, 0, 0.3475], ["N", "4e", 0, 0, 0.1587]], "relaxed_in": "r²SCAN", "starting_structure": "a calculated one from the Materials Project"}, "values": {"log_moment_slope_with_log_volume": 0.81, "hydrostatic_bulk_modulus_GPa": 173}, "ground_state": {"method": "r²SCAN", "program": "dft", "energy_above_hull_meV_per_atom": 0, "magnetic_order": "ferrimagnetic"}, "notes_on_the_results": {"notes": ["With 2% less and more volume (steps of 0.02 in ln V), and the shape and atoms relaxed, in the same magnetic order, the pressure changes by +3.61 and −3.30 GPa, which is a bulk modulus of 173 GPa. Each 1% of volume changes a by 0.27% and c by 0.46%.", "The integral of the spin density's size, which is 1.56 μB per atom, changes by −1.69% when squeezed and by +1.56% when stretched, so d ln m/d ln V is 0.81. The net moment changes by −0.026 and +0.015 μB per formula unit.", "The remaining notes are on the crystal's structure and ground state.", "The crystal's relaxation began in space group Pmmn with 10 atoms in the primitive cell, and ended within 0.03 Å of the higher symmetry of space group I4/mmm.", "In its magnetic order, a distortion strains the crystal by up to 0.4%, which is averaged out in the structure that is given."]}, "run_times": {"this_property": ["r²SCAN relaxation in a fixed cell, 6 runs (20 atoms, 432 k-points, spin-polarised): from 22 s (1 step) to 79 s (3 steps) on 16 vCPUs, summing to 4.4 min."]}}